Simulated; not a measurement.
{"formula": "Li5NbO5", "space_group": "C2/m", "property": "orbital make-up of the electronic states", "method": {"name": "r²SCAN, with Löwdin's projections of the states", "program": "our DFT code", "known_error": "In our tests on 61 crystals, our DFT code and VASP agreed within 0.05 eV on a centre and 1 point on a share nine times in ten, but another choice of orbitals often changes a share by 10 to 60% of itself, and typically moves a centre by 0.1 eV, or by 0.3 for an early metal's d and 0.7 for a metal's p."}, "notes": ["Our DFT code projects the states on free atoms' orbitals, made orthogonal by Löwdin's method, and our own script averages over energy, so counts and shares are approximate.", "A shell's centre is the mean energy of the middle 80% of its filled states, over all its element's atoms, and its marks are the means around their 10% and 90% points. Its count includes its share of the bonds, so a formally empty shell has one too.", "What a shell has below the lowest energy that is counted, as in the 2s bands of N, O and F, is left out, so its count can be short.", "Energies are from the valence-band top, and states are counted down to −12 eV. A shell may have gaps between its marks, so its centre is a mean and needn't be a level. Weight in a distant band can pull a mark far out, and the centre too.", "The shares of the highest filled and the lowest empty state are means over any states that are degenerate with them. Those within 0.3 eV can differ, since a flatter band nearby can outweigh that state.", "The rest of the states lies in shells that aren't named, such as most elements' outer s, or in no orbital, as between the atoms. Most metals' empty p shells aren't projected on, so their neighbours' counts and shares take in part of that weight.", "The remaining notes are on the crystal's structure and ground state.", "In a wide-gap oxide of Ti, V, Nb, Ta, Mo or W, the gap in r²SCAN is typically 0 to 15% below the measured edge of absorption, by our tests."], "caution": "The crystal's structure or ground state is in some doubt; see the notes after the results.", "values": {"filled_shells": {"Nb 4d": {"electrons_per_atom": 2.6, "centre_eV": -3.54, "lower_mark_eV": -4.4, "upper_mark_eV": -2.2}, "O 2p": {"electrons_per_atom": 5.2, "centre_eV": -1.82, "lower_mark_eV": -3.8, "upper_mark_eV": -0.4}}, "shares_within_0.3_eV_of_the_valence_band_top_percent": {"O 2p": 98, "the rest": 2}, "shares_within_0.3_eV_of_the_conduction_band_bottom_percent": {"Nb 4d": 75, "O 2p": 21, "the rest": 4}, "shares_of_the_highest_filled_state_percent": {"O 2p": 99, "the rest": 1}, "shares_of_the_lowest_empty_state_percent": {"Nb 4d": 78, "O 2p": 18, "the rest": 4}}, "structure": {"cell": {"a": 9.672, "b": 4.01, "c": 5.787, "beta": 108.76}, "sites": [["Li", "2a", 0, 0, 0], ["Li", "4i", 0.2875, 0, 0.1555], ["Li", "4i", 0.3091, 0, 0.6384], ["Nb", "2c", 0, 0, 0.5], ["O", "2d", 0, 0.5, 0.5], ["O", "4i", 0.1462, 0, 0.3263], ["O", "4i", 0.1576, 0, 0.8179]], "relaxed_in": "r²SCAN", "starting_structure": "a calculated one from the Materials Project"}, "ground_state": {"method": "r²SCAN", "program": "our DFT code", "energy_above_hull_meV_per_atom": 10, "magnetic_order": "none"}, "notes_on_the_results": {"notes": ["The remaining notes are on the crystal's structure and ground state.", "Learned potentials relaxed some other structures of this formula and put them higher, and DFT didn't calculate them, so one may still be lower."]}, "run_times": {"this_property": ["Our DFT code, r²SCAN single point with density of states (11 atoms, 245 k-points, 2,250-point k-mesh for the density of states): 8 s on 16 vCPUs (AMD EPYC)."]}}